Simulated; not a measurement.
{"formula": "Bi6TiO8(PO4)2", "space_group": "C2", "property": "refractive index and optical absorption", "method": {"name": "r²SCAN by independent particles, moved to HSE06's gap, without excitons, local fields, phonons or spin–orbit coupling", "program": "dft", "known_error": "In our tests on 54 crystals with direct gaps over 1.2 eV, it missed the refractive index measured below the gap by 3% on average, while Abbe numbers were about a quarter too high, and absorption near the edge was often only half the measured."}, "notes": ["If p, d or f levels of Bi form a band edge, spin–orbit coupling mixes them, which can brighten a weak or forbidden transition, though not one that parity forbids, and can shrink the spread between polarisations.", "The onsets share the error of HSE06's gap. In our tests on 35 oxides of early transition metals to which it gave over 4 eV, HSE06's gap was always wider than the measured one, mostly an edge of absorption, by 1.0 eV on average."], "caution": "Some of these results are doubtful; see the notes after them.", "values": {"refractive_index_at_long_wavelengths": 2.15, "electronic_permittivity": 4.63, "refractive_index_at_589_nm": 2.21, "refractive_index_at_589_nm_by_polarisation": {"at 31° from a": 2.18, "along b": 2.21, "at 11° from c": 2.25}, "birefringence_at_long_wavelengths": 0.058, "birefringence_at_589_nm": 0.066, "abbe_number": 27, "onset_of_direct_absorption_at_1_per_μm_eV": 4.44, "onset_above_band_gap_eV": 0.39, "onset_of_direct_absorption_at_10_per_μm_eV": 4.75, "direct_absorption_at_589_nm_per_μm": 0, "efficiency_of_an_ideal_solar_cell_0.5_μm_thick_by_direct_absorption_percent": 0.0}, "structure": {"cell": {"a": 15.32, "b": 5.401, "c": 11.311, "beta": 132.47}, "sites": [["Bi", "4c", 0.0108, 0, 0.6779], ["Bi", "4c", 0.161, 0.4523, 0.9857], ["Bi", "4c", 0.1615, 0.4982, 0.6524], ["Ti", "2a", 0, 0.0185, 0], ["P", "4c", 0.1421, 0.5344, 0.2712], ["O", "2b", 0, 0.254, 0.5], ["O", "2b", 0, 0.7428, 0.5], ["O", "4c", 0.0671, 0.5187, 0.3156], ["O", "4c", 0.0878, 0.0715, 0.9439], ["O", "4c", 0.1017, 0.7726, 0.1633], ["O", "4c", 0.1143, 0.3101, 0.1638], ["O", "4c", 0.1681, 0.2652, 0.8178], ["O", "4c", 0.1725, 0.7612, 0.8224], ["O", "4c", 0.2253, 0.0567, 0.5912]], "relaxed_in": "r²SCAN", "starting_structure": "a calculated one from the Materials Project"}, "ground_state": {"method": "r²SCAN", "program": "dft", "energy_above_hull_meV_per_atom": 0, "magnetic_order": "none"}, "notes_on_the_results": {"notes": ["Every transition is moved up by 1.07 eV, which makes the least direct gap 4.10 eV, as in HSE06. The band gap in HSE06 is 4.05 eV, and without phonons nothing is absorbed between the two.", "The transition across r²SCAN's least direct gap, at Γ, is weak: its Kane energy 2|p|²/m is 0.05 eV, as a mean over polarisations. The first transition at that point whose mean Kane energy is 1 eV or more lies 0.33 eV higher.", "Direct absorption that is under 1 per μm, but can still matter in a thick piece, begins at the least direct gap of 4.10 eV.", "Some polarisation reaches 1 per μm at 4.41 eV, and at 4.72 eV all of them do, a spread of 0.30 eV. The first polarisation lies along a and the last along b, 90° apart.", "Up to 11 eV, the mean ε₂, smoothed, has peaks of 2.6 at 5.1 eV, 6.8 at 6.8 eV, 6.8 at 8.4 eV and 6.9 at 9.0 eV.", "Spin–orbit coupling, which is left out, narrows the least direct gap by 0.30 eV, and may move the onsets by as much.", "The remaining notes are on the crystal's structure and ground state.", "Without spin–orbit coupling, a wide gap in r²SCAN of an oxide of Bi is typically within about 10% of the measured edge of absorption."]}, "run_times": {"this_property": ["HSE06 single point with band energies (25 atoms, 24 k-points, bands at 2 k-points): 69 s on 16 vCPUs (AMD EPYC).", "r²SCAN single point with independent-particle optics, 2 runs (25 atoms, 48 k-points): 57 s (1 k-point for the optics, 45 empty bands) and 40 min (80 empty bands) on 4 vCPUs (AMD EPYC).", "Together these used 3.0 vCPU-hours."]}}